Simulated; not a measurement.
{"material": "amorphous Nb₀.₇Si₀.₃O₁.₇₁N₀.₄₃ on GaN", "family": "amorphous insulators on GaN and silicon carbide", "design": {"channel": "GaN", "host": "Nb", "guest": "Si", "share": 0.3, "nitrogen": 0.2}, "what": "one periodic stack of amorphous Nb₀.₇Si₀.₃O₁.₇₁N₀.₄₃ and GaN(0001), with two interfaces", "formula": "Ga120Nb25H18N137O68Si11", "method": "Quenched from the melt with the learned potential PET-MAD, and partly relaxed in r²SCAN with the channel's inner planes held. The barriers use this stack's line-up, HSE06 edges for the channel, and dielectric-dependent PBE0 edges for the vibrating glass. The channel is two mirrored halves, whose backs are capped with hydrogen and face each other across a gap.", "check_against_measurements": {"summary": "Barriers for holes were compared with 18 photoemission values from three groups, mostly of simple oxides on GaN. A change of insulator within one group's values was 0.63 eV off, against 1.03 eV for predicting no change, but among the metal oxides alone it was hardly better than predicting no change. Barriers for electrons failed the same check (1.6 eV off, no better than no change), and oxynitrides, the interface's own dipole and the other properties are unchecked.", "properties": {"barrier for holes": {"bar": "missed, with an error in a change of 0.63 eV, where 0.5 was allowed and predicting no change gives 1.03", "least_change_taken_as_resolved": "0.65 eV"}}, "failed": {"barrier for electrons": "an error in a change of 1.63 eV, against a bar of 0.50 and 1.60 for predicting no change"}}, "known_limit": "Against 12 measured cases on GaN and SiC, ten of this method's conduction edges were within about 0.8 eV, as often high as low. MgO's was about 3 eV too low, and that of an oxide of Al and Ti 1.5 eV too high. So a change in the barrier for electrons between insulators was no better than predicting none.", "caveats": ["By our own rule, a cell is partly crystallised if its cations' strongest Bragg peak is over half a perfect crystal's. Glassy ones have 0.15 to 0.4 of it, and some lie between.", "The hybrid's gaps of these glasses can miss those of real films by about 2 eV either way. Silica's is 9.9 eV against a measured 8.9 (Afanas'ev and Stesmans, 2000), and MgO's barriers on GaN are 2.3 eV for holes and 0.1 for electrons, against a measured 1.2 and 2.8 (Supardan and colleagues, 2019)."], "quench_ps": 13.8, "partly_crystallised": false, "strongest_bragg_peak_of_the_cations": 0.176, "barriers_ev": {"electrons": 1.391, "holes": -0.047}, "r2scan_gap_at_one_k_point_ev": 1.537, "largest_force_left_ev_angstrom": 0.126, "structure_from_learned_potential": {"lattice_angstrom": [[9.567, 5.524, 0.0], [-9.567, 5.524, 0.0], [0.0, 0.0, 47.587]], "sites_fractional": [["Ga", 0.9996, 0.5004, 0.588], ["Ga", 0.1691, 0.8374, 0.591], ["Ga", 0.9931, 0.9986, 0.5901], ["Ga", 0.1594, 0.3294, 0.591], ["Ga", 0.3308, 0.6657, 0.5883], ["Ga", 0.3278, 0.1659, 0.5872], ["Ga", 0.495, 0.5018, 0.5905], ["Ga", 0.6622, 0.8309, 0.5911], ["Ga", 0.4964, 0.9975, 0.5893], ["Ga", 0.6631, 0.3327, 0.5829], ["Ga", 0.8315, 0.6718, 0.5912], ["Ga", 0.8296, 0.1669, 0.589], ["N", 0.1655, 0.6696, 0.5753], ["N", 0.3318, 0.0007, 0.575], ["N", 0.1597, 0.1639, 0.5759], ["N", 0.3257, 0.4944, 0.5761], ["N", 0.4995, 0.8331, 0.5759], ["N", 0.4974, 0.3363, 0.5764], ["N", 0.6645, 0.6658, 0.5765], ["N", 0.8262, 0.9966, 0.5761], ["N", 0.6637, 0.1665, 0.5756], ["N", 0.8304, 0.5031, 0.5772], ["N", 0.0003, 0.8348, 0.5773], ["N", 0.9963, 0.3336, 0.5755], ["Ga", 0.1675, 0.6681, 0.5348], ["Ga", 0.3328, 0.9991, 0.5347], ["Ga", 0.1647, 0.1663, 0.5351], ["Ga", 0.3316, 0.4987, 0.5353], ["Ga", 0.5006, 0.8332, 0.5351], ["Ga", 0.4982, 0.3342, 0.5343], ["Ga", 0.6665, 0.667, 0.5356], ["Ga", 0.8321, 0.9987, 0.5353], ["Ga", 0.6665, 0.1649, 0.5342], ["Ga", 0.8348, 0.5025, 0.5346], ["Ga", 0.001, 0.8342, 0.5358], ["Ga", 0.0004, 0.3333, 0.5349], ["N", 0.0, 0.5, 0.5216], ["N", 0.1667, 0.8333, 0.5216], ["N", 0.0, 0.0, 0.5216], ["N", 0.1667, 0.3333, 0.5216], ["N", 0.3333, 0.6667, 0.5216], ["N", 0.3333, 0.1667, 0.5216], ["N", 0.5, 0.5, 0.5216], ["N", 0.6667, 0.8333, 0.5216], ["N", 0.5, 0.0, 0.5216], ["N", 0.6667, 0.3333, 0.5216], ["N", 0.8333, 0.6667, 0.5216], ["N", 0.8333, 0.1667, 0.5216], ["Ga", 0.0, 0.5, 0.4804], ["Ga", 0.1667, 0.8333, 0.4804], ["Ga", 0.0, 0.0, 0.4804], ["Ga", 0.1667, 0.3333, 0.4804], ["Ga", 0.3333, 0.6667, 0.4804], ["Ga", 0.3333, 0.1667, 0.4804], ["Ga", 0.5, 0.5, 0.4804], ["Ga", 0.6667, 0.8333, 0.4804], ["Ga", 0.5, 0.0, 0.4804], ["Ga", 0.6667, 0.3333, 0.4804], ["Ga", 0.8333, 0.6667, 0.4804], ["Ga", 0.8333, 0.1667, 0.4804], ["N", 0.1667, 0.6667, 0.467], ["N", 0.3333, 1.0, 0.467], ["N", 0.1667, 0.1667, 0.467], ["N", 0.3333, 0.5, 0.467], ["N", 0.5, 0.8333, 0.467], ["N", 0.5, 0.3333, 0.467], ["N", 0.6667, 0.6667, 0.467], ["N", 0.8333, 1.0, 0.467], ["N", 0.6667, 0.1667, 0.467], ["N", 0.8333, 0.5, 0.467], ["N", 0.0, 0.8333, 0.467], ["N", 1.0, 0.3333, 0.467], ["Ga", 0.1667, 0.6667, 0.4259], ["Ga", 0.3333, 1.0, 0.4259], ["Ga", 0.1667, 0.1667, 0.4259], ["Ga", 0.3333, 0.5, 0.4259], ["Ga", 0.5, 0.8333, 0.4259], ["Ga", 0.5, 0.3333, 0.4259], ["Ga", 0.6667, 0.6667, 0.4259], ["Ga", 0.8333, 1.0, 0.4259], ["Ga", 0.6667, 0.1667, 0.4259], ["Ga", 0.8333, 0.5, 0.4259], ["Ga", 0.0, 0.8333, 0.4259], ["Ga", 1.0, 0.3333, 0.4259], ["N", 0.0, 0.5, 0.4124], ["N", 0.1667, 0.8333, 0.4124], ["N", 0.0, 0.0, 0.4124], ["N", 0.1667, 0.3333, 0.4124], ["N", 0.3333, 0.6667, 0.4124], ["N", 0.3333, 0.1667, 0.4124], ["N", 0.5, 0.5, 0.4124], ["N", 0.6667, 0.8333, 0.4124], ["N", 0.5, 0.0, 0.4124], ["N", 0.6667, 0.3333, 0.4124], ["N", 0.8333, 0.6667, 0.4124], ["N", 0.8333, 0.1667, 0.4124], ["Ga", 0.0, 0.5, 0.3713], ["Ga", 0.1667, 0.8333, 0.3713], ["Ga", 0.0, 0.0, 0.3713], ["Ga", 0.1667, 0.3333, 0.3713], ["Ga", 0.3333, 0.6667, 0.3713], ["Ga", 0.3333, 0.1667, 0.3713], ["Ga", 0.5, 0.5, 0.3713], ["Ga", 0.6667, 0.8333, 0.3713], ["Ga", 0.5, 0.0, 0.3713], ["Ga", 0.6667, 0.3333, 0.3713], ["Ga", 0.8333, 0.6667, 0.3713], ["Ga", 0.8333, 0.1667, 0.3713], ["N", 0.1667, 0.6667, 0.3578], ["N", 0.3333, 1.0, 0.3578], ["N", 0.1667, 0.1667, 0.3578], ["N", 0.3333, 0.5, 0.3578], ["N", 0.5, 0.8333, 0.3578], ["N", 0.5, 0.3333, 0.3578], ["N", 0.6667, 0.6667, 0.3578], ["N", 0.8333, 1.0, 0.3578], ["N", 0.6667, 0.1667, 0.3578], ["N", 0.8333, 0.5, 0.3578], ["N", 0.0, 0.8333, 0.3578], ["N", 1.0, 0.3333, 0.3578], ["H", 0.3333, 1.0, 0.3364], ["H", 0.1667, 0.1667, 0.3364], ["H", 0.3333, 0.5, 0.3364], ["H", 0.5, 0.8333, 0.3364], ["H", 0.6667, 0.6667, 0.3364], ["H", 0.6667, 0.1667, 0.3364], ["H", 0.8333, 0.5, 0.3364], ["H", 0.0, 0.8333, 0.3364], ["H", 1.0, 0.3333, 0.3364], ["Ga", 0.994, 0.4975, 0.004], ["Ga", 0.1621, 0.8363, 0.0033], ["Ga", 0.9997, 0.0011, 0.0029], ["Ga", 0.1696, 0.3363, 0.0008], ["Ga", 0.3338, 0.6664, 0.0009], ["Ga", 0.3325, 0.169, 0.0066], ["Ga", 0.5046, 0.5069, 0.9981], ["Ga", 0.6686, 0.837, 0.997], ["Ga", 0.5021, 0.9971, 0.9964], ["Ga", 0.6677, 0.3332, 0.9995], ["Ga", 0.8336, 0.6701, 0.9981], ["Ga", 0.8351, 0.1709, 0.9999], ["N", 0.1663, 0.6692, 0.0139], ["N", 0.3361, 0.0017, 0.0121], ["N", 0.1672, 0.1698, 0.0149], ["N", 0.337, 0.5018, 0.014], ["N", 0.5008, 0.8335, 0.0125], ["N", 0.5012, 0.3368, 0.0123], ["N", 0.6685, 0.672, 0.0125], ["N", 0.8323, 0.0031, 0.0128], ["N", 0.6634, 0.1644, 0.0126], ["N", 0.8279, 0.5015, 0.0141], ["N", 0.9968, 0.8323, 0.0156], ["N", 0.003, 0.3342, 0.0143], ["Ga", 0.1673, 0.6667, 0.0552], ["Ga", 0.3349, 0.9991, 0.055], ["Ga", 0.1656, 0.1673, 0.056], ["Ga", 0.3346, 0.5005, 0.0546], ["Ga", 0.5011, 0.8336, 0.0538], ["Ga", 0.5024, 0.3363, 0.0548], ["Ga", 0.6674, 0.6682, 0.0537], ["Ga", 0.8318, 0.9998, 0.0543], ["Ga", 0.666, 0.166, 0.0539], ["Ga", 0.8319, 0.501, 0.0549], ["Ga", 0.9983, 0.8319, 0.0556], ["Ga", 0.0003, 0.3326, 0.0552], ["N", 0.0, 0.5, 0.068], ["N", 0.1667, 0.8333, 0.068], ["N", 0.0, 0.0, 0.068], ["N", 0.1667, 0.3333, 0.068], ["N", 0.3333, 0.6667, 0.068], ["N", 0.3333, 0.1667, 0.068], ["N", 0.5, 0.5, 0.068], ["N", 0.6667, 0.8333, 0.068], ["N", 0.5, 0.0, 0.068], ["N", 0.6667, 0.3333, 0.068], ["N", 0.8333, 0.6667, 0.068], ["N", 0.8333, 0.1667, 0.068], ["Ga", 0.0, 0.5, 0.1092], ["Ga", 0.1667, 0.8333, 0.1092], ["Ga", 0.0, 0.0, 0.1092], ["Ga", 0.1667, 0.3333, 0.1092], ["Ga", 0.3333, 0.6667, 0.1092], ["Ga", 0.3333, 0.1667, 0.1092], ["Ga", 0.5, 0.5, 0.1092], ["Ga", 0.6667, 0.8333, 0.1092], ["Ga", 0.5, 0.0, 0.1092], ["Ga", 0.6667, 0.3333, 0.1092], ["Ga", 0.8333, 0.6667, 0.1092], ["Ga", 0.8333, 0.1667, 0.1092], ["N", 0.1667, 0.6667, 0.1226], ["N", 0.3333, 1.0, 0.1226], ["N", 0.1667, 0.1667, 0.1226], ["N", 0.3333, 0.5, 0.1226], ["N", 0.5, 0.8333, 0.1226], ["N", 0.5, 0.3333, 0.1226], ["N", 0.6667, 0.6667, 0.1226], ["N", 0.8333, 1.0, 0.1226], ["N", 0.6667, 0.1667, 0.1226], ["N", 0.8333, 0.5, 0.1226], ["N", 0.0, 0.8333, 0.1226], ["N", 1.0, 0.3333, 0.1226], ["Ga", 0.1667, 0.6667, 0.1637], ["Ga", 0.3333, 1.0, 0.1637], ["Ga", 0.1667, 0.1667, 0.1637], ["Ga", 0.3333, 0.5, 0.1637], ["Ga", 0.5, 0.8333, 0.1637], ["Ga", 0.5, 0.3333, 0.1637], ["Ga", 0.6667, 0.6667, 0.1637], ["Ga", 0.8333, 1.0, 0.1637], ["Ga", 0.6667, 0.1667, 0.1637], ["Ga", 0.8333, 0.5, 0.1637], ["Ga", 0.0, 0.8333, 0.1637], ["Ga", 1.0, 0.3333, 0.1637], ["N", 0.0, 0.5, 0.1772], ["N", 0.1667, 0.8333, 0.1772], ["N", 0.0, 0.0, 0.1772], ["N", 0.1667, 0.3333, 0.1772], ["N", 0.3333, 0.6667, 0.1772], ["N", 0.3333, 0.1667, 0.1772], ["N", 0.5, 0.5, 0.1772], ["N", 0.6667, 0.8333, 0.1772], ["N", 0.5, 0.0, 0.1772], ["N", 0.6667, 0.3333, 0.1772], ["N", 0.8333, 0.6667, 0.1772], ["N", 0.8333, 0.1667, 0.1772], ["Ga", 0.0, 0.5, 0.2183], ["Ga", 0.1667, 0.8333, 0.2183], ["Ga", 0.0, 0.0, 0.2183], ["Ga", 0.1667, 0.3333, 0.2183], ["Ga", 0.3333, 0.6667, 0.2183], ["Ga", 0.3333, 0.1667, 0.2183], ["Ga", 0.5, 0.5, 0.2183], ["Ga", 0.6667, 0.8333, 0.2183], ["Ga", 0.5, 0.0, 0.2183], ["Ga", 0.6667, 0.3333, 0.2183], ["Ga", 0.8333, 0.6667, 0.2183], ["Ga", 0.8333, 0.1667, 0.2183], ["N", 0.1667, 0.6667, 0.2318], ["N", 0.3333, 1.0, 0.2318], ["N", 0.1667, 0.1667, 0.2318], ["N", 0.3333, 0.5, 0.2318], ["N", 0.5, 0.8333, 0.2318], ["N", 0.5, 0.3333, 0.2318], ["N", 0.6667, 0.6667, 0.2318], ["N", 0.8333, 1.0, 0.2318], ["N", 0.6667, 0.1667, 0.2318], ["N", 0.8333, 0.5, 0.2318], ["N", 0.0, 0.8333, 0.2318], ["N", 1.0, 0.3333, 0.2318], ["H", 0.3333, 1.0, 0.2532], ["H", 0.1667, 0.1667, 0.2532], ["H", 0.3333, 0.5, 0.2532], ["H", 0.5, 0.8333, 0.2532], ["H", 0.6667, 0.6667, 0.2532], ["H", 0.6667, 0.1667, 0.2532], ["H", 0.8333, 0.5, 0.2532], ["H", 0.0, 0.8333, 0.2532], ["H", 1.0, 0.3333, 0.2532], ["N", 0.3387, 0.6661, 0.6284], ["Si", 0.8364, 0.0663, 0.6977], ["O", 0.7571, 0.9793, 0.8977], ["O", 0.0842, 0.1786, 0.9098], ["O", 0.4701, 0.4816, 0.7904], ["O", 0.3809, 0.1543, 0.8004], ["O", 0.4354, 0.9387, 0.8133], ["O", 0.9487, 0.0017, 0.6291], ["O", 0.2349, 0.3061, 0.7584], ["O", 0.5347, 0.173, 0.6699], ["O", 0.2348, 0.8602, 0.7705], ["N", 0.8473, 0.7055, 0.9587], ["O", 0.9885, 0.2048, 0.7969], ["Nb", 0.1419, 0.6544, 0.9491], ["O", 0.0021, 0.9821, 0.8723], ["Si", 0.099, 0.0441, 0.8999], ["O", 0.6351, 0.7678, 0.7411], ["O", 0.1645, 0.6866, 0.7331], ["Nb", 0.8597, 0.0939, 0.7687], ["O", 0.144, 0.6308, 0.6819], ["N", 0.8341, 0.3332, 0.8786], ["Si", 0.9996, 0.8537, 0.9507], ["O", 0.4772, 0.728, 0.8488], ["O", 0.6757, 0.8717, 0.9582], ["Nb", 0.6102, 0.7089, 0.7026], ["Nb", 0.2476, 0.9602, 0.8072], ["Nb", 0.3622, 0.0444, 0.6464], ["O", 0.5803, 0.7577, 0.797], ["O", 0.019, 0.5317, 0.626], ["N", 0.9998, 0.2173, 0.8583], ["O", 0.219, 0.9459, 0.8466], ["Nb", 0.7068, 0.246, 0.8501], ["Nb", 0.4718, 0.1604, 0.7061], ["O", 0.8677, 0.9255, 0.7771], ["Nb", 0.5794, 0.9096, 0.819], ["O", 0.2671, 0.1151, 0.8961], ["O", 0.1711, 0.4498, 0.7153], ["Si", 0.2325, 0.8616, 0.7361], ["O", 0.6514, 0.278, 0.7244], ["Nb", 0.1772, 0.6704, 0.6434], ["N", 0.8243, 0.5045, 0.9171], ["Si", 0.1597, 0.7775, 0.8514], ["O", 0.8875, 0.0589, 0.7294], ["Nb", 0.3454, 0.6551, 0.8761], ["O", 0.3953, 0.3335, 0.8454], ["O", 0.9959, 0.9046, 0.6793], ["O", 0.4967, 0.9659, 0.9582], ["Nb", 0.4347, 0.2644, 0.8807], ["N", 0.5152, 0.5278, 0.958], ["Si", 0.1005, 0.5462, 0.7116], ["O", 0.1487, 0.1532, 0.7078], ["Nb", 0.9519, 0.5242, 0.8905], ["O", 0.0434, 0.9018, 0.9187], ["O", 0.8223, 0.8975, 0.831], ["Nb", 0.4924, 0.3487, 0.8111], ["O", 0.1193, 0.9045, 0.7259], ["O", 0.466, 0.6544, 0.6749], ["O", 0.1314, 0.8185, 0.9629], ["O", 0.8483, 0.2168, 0.9624], ["Nb", 0.7929, 0.3033, 0.9359], ["O", 0.3897, 0.9753, 0.7265], ["O", 0.3445, 0.6684, 0.766], ["O", 0.4943, 0.0109, 0.627], ["Si", 0.8038, 0.2917, 0.7232], ["Nb", 0.3403, 0.4968, 0.9434], ["O", 0.0695, 0.9394, 0.8037], ["Nb", 0.8086, 0.5008, 0.8006], ["N", 0.2024, 0.8462, 0.6311], ["O", 0.134, 0.6645, 0.9118], ["O", 0.8443, 0.716, 0.6294], ["N", 0.6625, 0.3978, 0.8308], ["O", 0.9749, 0.5539, 0.7758], ["Nb", 0.1647, 0.6442, 0.784], ["N", 0.7004, 0.0586, 0.8442], ["O", 0.5381, 0.3938, 0.9082], ["Si", 0.4804, 0.6568, 0.6406], ["O", 0.1166, 0.282, 0.6282], ["Nb", 0.4915, 0.6376, 0.7669], ["O", 0.6785, 0.3382, 0.9607], ["N", 0.5319, 0.1819, 0.8693], ["N", 0.298, 0.6379, 0.9608], ["O", 0.7265, 0.6615, 0.6827], ["Si", 0.1345, 0.0052, 0.6989], ["Nb", 0.6035, 0.934, 0.9299], ["O", 0.7742, 0.1708, 0.6999], ["O", 0.0355, 0.9963, 0.9663], ["O", 0.0059, 0.3992, 0.9184], ["O", 0.9319, 0.4475, 0.714], ["Nb", 0.0999, 0.3455, 0.8911], ["O", 0.482, 0.5212, 0.6282], ["Nb", 0.0303, 0.3494, 0.8256], ["O", 0.8425, 0.6914, 0.8043], ["O", 0.6369, 0.7931, 0.6306], ["O", 0.6627, 0.4153, 0.7776], ["N", 0.2808, 0.0331, 0.6827], ["O", 0.3268, 0.1626, 0.6256], ["Si", 0.9692, 0.159, 0.6399], ["O", 0.8455, 0.25, 0.7527], ["O", 0.9575, 0.1413, 0.6735], ["O", 0.4499, 0.5335, 0.7275], ["Nb", 0.8339, 0.8258, 0.6578], ["O", 0.9833, 0.5083, 0.965], ["N", 0.3037, 0.4809, 0.9034], ["Si", 0.8951, 0.8592, 0.8048], ["O", 0.0039, 0.6767, 0.8638], ["O", 0.696, 0.6874, 0.9074], ["Nb", 0.8533, 0.0213, 0.8638], ["O", 0.4129, 0.2847, 0.7136], ["O", 0.6873, 0.0215, 0.7861], ["Nb", 0.269, 0.3426, 0.7236], ["O", 0.8389, 0.1675, 0.6269], ["N", 0.1552, 0.4957, 0.862], ["O", 0.666, 0.1362, 0.9202], ["N", 0.1663, 0.7383, 0.817], ["N", 0.8771, 0.3702, 0.8201], ["O", 0.4655, 0.7828, 0.9097], ["N", 0.7299, 0.8947, 0.6867], ["Nb", 0.686, 0.5684, 0.9315], ["O", 0.1693, 0.4948, 0.802], ["O", 0.2059, 0.3415, 0.9626], ["O", 0.2839, 0.7839, 0.8704]]}, "structure_after_r2scan": {"lattice_angstrom": [[9.567, 5.524, 0.0], [-9.567, 5.524, 0.0], [0.0, 0.0, 47.587]], "sites_fractional": [["Ga", 0.0004, 0.4999, 0.5882], ["Ga", 0.1704, 0.8365, 0.5916], ["Ga", 0.9934, 0.9972, 0.5906], ["Ga", 0.1598, 0.3282, 0.5914], ["Ga", 0.3316, 0.6648, 0.5889], ["Ga", 0.3281, 0.1645, 0.5878], ["Ga", 0.4954, 0.5008, 0.5906], ["Ga", 0.6622, 0.8296, 0.5916], ["Ga", 0.4969, 0.9966, 0.5897], ["Ga", 0.6641, 0.3323, 0.5835], ["Ga", 0.8318, 0.6713, 0.5914], ["Ga", 0.8306, 0.1658, 0.5897], ["N", 0.1665, 0.6689, 0.5755], ["N", 0.3328, 0.0004, 0.5752], ["N", 0.1603, 0.1628, 0.5762], ["N", 0.326, 0.4934, 0.5762], ["N", 0.5, 0.8324, 0.576], ["N", 0.4977, 0.3351, 0.5765], ["N", 0.6647, 0.6651, 0.5765], ["N", 0.8266, 0.9954, 0.5764], ["N", 0.6649, 0.1661, 0.5759], ["N", 0.8313, 0.5027, 0.5772], ["N", 0.0012, 0.8344, 0.5775], ["N", 0.9969, 0.3328, 0.5757], ["Ga", 0.1678, 0.6682, 0.5351], ["Ga", 0.3328, 0.999, 0.535], ["Ga", 0.1647, 0.1661, 0.5354], ["Ga", 0.3315, 0.4986, 0.5355], ["Ga", 0.5007, 0.8331, 0.5353], ["Ga", 0.4982, 0.3341, 0.5346], ["Ga", 0.6666, 0.6671, 0.5357], ["Ga", 0.832, 0.9984, 0.5356], ["Ga", 0.6666, 0.1647, 0.5345], ["Ga", 0.8348, 0.5026, 0.5349], ["Ga", 0.0012, 0.8343, 0.536], ["Ga", 0.0005, 0.3332, 0.5352], ["N", 0.0, 0.5, 0.5216], ["N", 0.1667, 0.8333, 0.5216], ["N", 0.0, 0.0, 0.5216], ["N", 0.1667, 0.3333, 0.5216], ["N", 0.3333, 0.6667, 0.5216], ["N", 0.3333, 0.1667, 0.5216], ["N", 0.5, 0.5, 0.5216], ["N", 0.6667, 0.8333, 0.5216], ["N", 0.5, 0.0, 0.5216], ["N", 0.6667, 0.3333, 0.5216], ["N", 0.8333, 0.6667, 0.5216], ["N", 0.8333, 0.1667, 0.5216], ["Ga", 0.0, 0.5, 0.4804], ["Ga", 0.1667, 0.8333, 0.4804], ["Ga", 0.0, 0.0, 0.4804], ["Ga", 0.1667, 0.3333, 0.4804], ["Ga", 0.3333, 0.6667, 0.4804], ["Ga", 0.3333, 0.1667, 0.4804], ["Ga", 0.5, 0.5, 0.4804], ["Ga", 0.6667, 0.8333, 0.4804], ["Ga", 0.5, 0.0, 0.4804], ["Ga", 0.6667, 0.3333, 0.4804], ["Ga", 0.8333, 0.6667, 0.4804], ["Ga", 0.8333, 0.1667, 0.4804], ["N", 0.1667, 0.6667, 0.467], ["N", 0.3333, 1.0, 0.467], ["N", 0.1667, 0.1667, 0.467], ["N", 0.3333, 0.5, 0.467], ["N", 0.5, 0.8333, 0.467], ["N", 0.5, 0.3333, 0.467], ["N", 0.6667, 0.6667, 0.467], ["N", 0.8333, 1.0, 0.467], ["N", 0.6667, 0.1667, 0.467], ["N", 0.8333, 0.5, 0.467], ["N", 0.0, 0.8333, 0.467], ["N", 1.0, 0.3333, 0.467], ["Ga", 0.1667, 0.6667, 0.4259], ["Ga", 0.3333, 1.0, 0.4259], ["Ga", 0.1667, 0.1667, 0.4259], ["Ga", 0.3333, 0.5, 0.4259], ["Ga", 0.5, 0.8333, 0.4259], ["Ga", 0.5, 0.3333, 0.4259], ["Ga", 0.6667, 0.6667, 0.4259], ["Ga", 0.8333, 1.0, 0.4259], ["Ga", 0.6667, 0.1667, 0.4259], ["Ga", 0.8333, 0.5, 0.4259], ["Ga", 0.0, 0.8333, 0.4259], ["Ga", 1.0, 0.3333, 0.4259], ["N", 0.0, 0.5, 0.4124], ["N", 0.1667, 0.8333, 0.4124], ["N", 0.0, 0.0, 0.4124], ["N", 0.1667, 0.3333, 0.4124], ["N", 0.3333, 0.6667, 0.4124], ["N", 0.3333, 0.1667, 0.4124], ["N", 0.5, 0.5, 0.4124], ["N", 0.6667, 0.8333, 0.4124], ["N", 0.5, 0.0, 0.4124], ["N", 0.6667, 0.3333, 0.4124], ["N", 0.8333, 0.6667, 0.4124], ["N", 0.8333, 0.1667, 0.4124], ["Ga", 0.0, 0.5, 0.3713], ["Ga", 0.1667, 0.8333, 0.3713], ["Ga", 0.0, 0.0, 0.3713], ["Ga", 0.1667, 0.3333, 0.3713], ["Ga", 0.3333, 0.6667, 0.3713], ["Ga", 0.3333, 0.1667, 0.3713], ["Ga", 0.5, 0.5, 0.3713], ["Ga", 0.6667, 0.8333, 0.3713], ["Ga", 0.5, 0.0, 0.3713], ["Ga", 0.6667, 0.3333, 0.3713], ["Ga", 0.8333, 0.6667, 0.3713], ["Ga", 0.8333, 0.1667, 0.3713], ["N", 0.1667, 0.6667, 0.3578], ["N", 0.3333, 1.0, 0.3578], ["N", 0.1667, 0.1667, 0.3578], ["N", 0.3333, 0.5, 0.3578], ["N", 0.5, 0.8333, 0.3578], ["N", 0.5, 0.3333, 0.3578], ["N", 0.6667, 0.6667, 0.3578], ["N", 0.8333, 1.0, 0.3578], ["N", 0.6667, 0.1667, 0.3578], ["N", 0.8333, 0.5, 0.3578], ["N", 0.0, 0.8333, 0.3578], ["N", 1.0, 0.3333, 0.3578], ["H", 0.3333, 1.0, 0.3364], ["H", 0.1667, 0.1667, 0.3364], ["H", 0.3333, 0.5, 0.3364], ["H", 0.5, 0.8333, 0.3364], ["H", 0.6667, 0.6667, 0.3364], ["H", 0.6667, 0.1667, 0.3364], ["H", 0.8333, 0.5, 0.3364], ["H", 0.0, 0.8333, 0.3364], ["H", 1.0, 0.3333, 0.3364], ["Ga", 0.999, 0.4983, 0.0028], ["Ga", 0.1639, 0.835, 0.003], ["Ga", 0.0012, 0.0002, 0.0018], ["Ga", 0.1729, 0.3368, 0.0], ["Ga", 0.3382, 0.6671, 0.0014], ["Ga", 0.3349, 0.1686, 0.0058], ["Ga", 0.5087, 0.5059, 0.9979], ["Ga", 0.6708, 0.8361, 0.9976], ["Ga", 0.5037, 0.995, 0.9965], ["Ga", 0.6709, 0.3324, 0.9979], ["Ga", 0.8355, 0.6692, 0.998], ["Ga", 0.836, 0.1702, 0.9979], ["N", 0.1694, 0.6694, 0.0142], ["N", 0.3377, 0.001, 0.0122], ["N", 0.169, 0.1692, 0.0143], ["N", 0.3401, 0.5009, 0.014], ["N", 0.5043, 0.8337, 0.0134], ["N", 0.5046, 0.3354, 0.0122], ["N", 0.671, 0.6713, 0.0129], ["N", 0.8353, 0.0043, 0.0125], ["N", 0.6658, 0.1643, 0.0121], ["N", 0.8318, 0.5001, 0.0134], ["N", 0.9992, 0.8326, 0.0155], ["N", 0.0041, 0.3327, 0.0134], ["Ga", 0.1673, 0.6667, 0.0551], ["Ga", 0.335, 0.9991, 0.0547], ["Ga", 0.1656, 0.1672, 0.0554], ["Ga", 0.3348, 0.5002, 0.0545], ["Ga", 0.5015, 0.8338, 0.054], ["Ga", 0.5029, 0.3361, 0.0544], ["Ga", 0.6676, 0.6682, 0.0537], ["Ga", 0.8323, 0.0004, 0.0538], ["Ga", 0.6665, 0.1662, 0.0534], ["Ga", 0.8324, 0.5007, 0.0542], ["Ga", 0.9985, 0.8321, 0.0554], ["Ga", 0.0001, 0.3322, 0.0544], ["N", 0.0, 0.5, 0.068], ["N", 0.1667, 0.8333, 0.068], ["N", 0.0, 0.0, 0.068], ["N", 0.1667, 0.3333, 0.068], ["N", 0.3333, 0.6667, 0.068], ["N", 0.3333, 0.1667, 0.068], ["N", 0.5, 0.5, 0.068], ["N", 0.6667, 0.8333, 0.068], ["N", 0.5, 0.0, 0.068], ["N", 0.6667, 0.3333, 0.068], ["N", 0.8333, 0.6667, 0.068], ["N", 0.8333, 0.1667, 0.068], ["Ga", 0.0, 0.5, 0.1092], ["Ga", 0.1667, 0.8333, 0.1092], ["Ga", 0.0, 0.0, 0.1092], ["Ga", 0.1667, 0.3333, 0.1092], ["Ga", 0.3333, 0.6667, 0.1092], ["Ga", 0.3333, 0.1667, 0.1092], ["Ga", 0.5, 0.5, 0.1092], ["Ga", 0.6667, 0.8333, 0.1092], ["Ga", 0.5, 0.0, 0.1092], ["Ga", 0.6667, 0.3333, 0.1092], ["Ga", 0.8333, 0.6667, 0.1092], ["Ga", 0.8333, 0.1667, 0.1092], ["N", 0.1667, 0.6667, 0.1226], ["N", 0.3333, 1.0, 0.1226], ["N", 0.1667, 0.1667, 0.1226], ["N", 0.3333, 0.5, 0.1226], ["N", 0.5, 0.8333, 0.1226], ["N", 0.5, 0.3333, 0.1226], ["N", 0.6667, 0.6667, 0.1226], ["N", 0.8333, 1.0, 0.1226], ["N", 0.6667, 0.1667, 0.1226], ["N", 0.8333, 0.5, 0.1226], ["N", 0.0, 0.8333, 0.1226], ["N", 1.0, 0.3333, 0.1226], ["Ga", 0.1667, 0.6667, 0.1637], ["Ga", 0.3333, 1.0, 0.1637], ["Ga", 0.1667, 0.1667, 0.1637], ["Ga", 0.3333, 0.5, 0.1637], ["Ga", 0.5, 0.8333, 0.1637], ["Ga", 0.5, 0.3333, 0.1637], ["Ga", 0.6667, 0.6667, 0.1637], ["Ga", 0.8333, 1.0, 0.1637], ["Ga", 0.6667, 0.1667, 0.1637], ["Ga", 0.8333, 0.5, 0.1637], ["Ga", 0.0, 0.8333, 0.1637], ["Ga", 1.0, 0.3333, 0.1637], ["N", 0.0, 0.5, 0.1772], ["N", 0.1667, 0.8333, 0.1772], ["N", 0.0, 0.0, 0.1772], ["N", 0.1667, 0.3333, 0.1772], ["N", 0.3333, 0.6667, 0.1772], ["N", 0.3333, 0.1667, 0.1772], ["N", 0.5, 0.5, 0.1772], ["N", 0.6667, 0.8333, 0.1772], ["N", 0.5, 0.0, 0.1772], ["N", 0.6667, 0.3333, 0.1772], ["N", 0.8333, 0.6667, 0.1772], ["N", 0.8333, 0.1667, 0.1772], ["Ga", 0.0, 0.5, 0.2183], ["Ga", 0.1667, 0.8333, 0.2183], ["Ga", 0.0, 0.0, 0.2183], ["Ga", 0.1667, 0.3333, 0.2183], ["Ga", 0.3333, 0.6667, 0.2183], ["Ga", 0.3333, 0.1667, 0.2183], ["Ga", 0.5, 0.5, 0.2183], ["Ga", 0.6667, 0.8333, 0.2183], ["Ga", 0.5, 0.0, 0.2183], ["Ga", 0.6667, 0.3333, 0.2183], ["Ga", 0.8333, 0.6667, 0.2183], ["Ga", 0.8333, 0.1667, 0.2183], ["N", 0.1667, 0.6667, 0.2318], ["N", 0.3333, 1.0, 0.2318], ["N", 0.1667, 0.1667, 0.2318], ["N", 0.3333, 0.5, 0.2318], ["N", 0.5, 0.8333, 0.2318], ["N", 0.5, 0.3333, 0.2318], ["N", 0.6667, 0.6667, 0.2318], ["N", 0.8333, 1.0, 0.2318], ["N", 0.6667, 0.1667, 0.2318], ["N", 0.8333, 0.5, 0.2318], ["N", 0.0, 0.8333, 0.2318], ["N", 1.0, 0.3333, 0.2318], ["H", 0.3333, 1.0, 0.2532], ["H", 0.1667, 0.1667, 0.2532], ["H", 0.3333, 0.5, 0.2532], ["H", 0.5, 0.8333, 0.2532], ["H", 0.6667, 0.6667, 0.2532], ["H", 0.6667, 0.1667, 0.2532], ["H", 0.8333, 0.5, 0.2532], ["H", 0.0, 0.8333, 0.2532], ["H", 1.0, 0.3333, 0.2532], ["N", 0.3391, 0.663, 0.6288], ["Si", 0.8396, 0.0596, 0.6984], ["O", 0.7576, 0.9711, 0.9001], ["O", 0.0937, 0.1634, 0.9111], ["O", 0.4693, 0.47, 0.7913], ["O", 0.3827, 0.1467, 0.8014], ["O", 0.4386, 0.93, 0.814], ["O", 0.9509, 0.999, 0.6295], ["O", 0.2311, 0.2994, 0.7585], ["O", 0.5363, 0.171, 0.6706], ["O", 0.2341, 0.8495, 0.7719], ["N", 0.8491, 0.6988, 0.959], ["O", 0.9864, 0.1946, 0.7989], ["Nb", 0.16, 0.6596, 0.9484], ["O", 0.0033, 0.9725, 0.8729], ["Si", 0.1054, 0.0296, 0.8997], ["O", 0.634, 0.7605, 0.7414], ["O", 0.1673, 0.6778, 0.734], ["Nb", 0.862, 0.0857, 0.7694], ["O", 0.1469, 0.6271, 0.6826], ["N", 0.8001, 0.3169, 0.884], ["Si", 0.0004, 0.8455, 0.9506], ["O", 0.4755, 0.7193, 0.8495], ["O", 0.6766, 0.864, 0.9592], ["Nb", 0.6107, 0.7028, 0.7033], ["Nb", 0.2508, 0.9523, 0.8083], ["Nb", 0.3668, 0.0439, 0.6471], ["O", 0.5812, 0.7474, 0.7972], ["O", 0.0211, 0.5292, 0.6262], ["N", 0.9966, 0.208, 0.8611], ["O", 0.2216, 0.9383, 0.8477], ["Nb", 0.7063, 0.2339, 0.8513], ["Nb", 0.4745, 0.1514, 0.7074], ["O", 0.8709, 0.918, 0.778], ["Nb", 0.5817, 0.8996, 0.8191], ["O", 0.2734, 0.1015, 0.8956], ["O", 0.1736, 0.4432, 0.7151], ["Si", 0.234, 0.8518, 0.7375], ["O", 0.6541, 0.2694, 0.7256], ["Nb", 0.1771, 0.6665, 0.6441], ["N", 0.8545, 0.5145, 0.9188], ["Si", 0.168, 0.7722, 0.8529], ["O", 0.8893, 0.0499, 0.7299], ["Nb", 0.3452, 0.6433, 0.8769], ["O", 0.3974, 0.3309, 0.8471], ["O", 0.9985, 0.8976, 0.68], ["O", 0.4918, 0.9536, 0.9592], ["Nb", 0.4397, 0.2523, 0.8801], ["N", 0.5243, 0.5201, 0.958], ["Si", 0.103, 0.5399, 0.7121], ["O", 0.1504, 0.1433, 0.7084], ["Nb", 0.9578, 0.5089, 0.89], ["O", 0.0498, 0.8879, 0.9186], ["O", 0.8245, 0.8898, 0.8321], ["Nb", 0.4947, 0.3399, 0.8126], ["O", 0.1212, 0.895, 0.7268], ["O", 0.4677, 0.6488, 0.6752], ["O", 0.1347, 0.8158, 0.963], ["O", 0.8347, 0.2012, 0.96], ["Nb", 0.7808, 0.2874, 0.9323], ["O", 0.3915, 0.9659, 0.7279], ["O", 0.3426, 0.6534, 0.7673], ["O", 0.4976, 0.0086, 0.6274], ["Si", 0.8073, 0.2848, 0.7241], ["Nb", 0.3545, 0.5025, 0.9435], ["O", 0.073, 0.9339, 0.8052], ["Nb", 0.8107, 0.4973, 0.8018], ["N", 0.204, 0.8427, 0.6314], ["O", 0.1504, 0.6263, 0.9114], ["O", 0.8444, 0.7123, 0.6294], ["N", 0.6669, 0.3936, 0.832], ["O", 0.9766, 0.5409, 0.7778], ["Nb", 0.1666, 0.6345, 0.7859], ["N", 0.7031, 0.047, 0.8456], ["O", 0.5618, 0.3735, 0.908], ["Si", 0.4807, 0.653, 0.641], ["O", 0.1178, 0.2794, 0.6285], ["Nb", 0.4912, 0.6249, 0.7676], ["O", 0.6836, 0.3403, 0.9593], ["N", 0.5142, 0.1591, 0.8628], ["N", 0.3128, 0.6437, 0.9618], ["O", 0.728, 0.656, 0.683], ["Si", 0.1376, 0.9956, 0.6998], ["Nb", 0.6035, 0.9243, 0.9306], ["O", 0.7774, 0.1644, 0.7006], ["O", 0.0336, 0.9898, 0.9653], ["O", 0.9902, 0.3608, 0.9159], ["O", 0.9342, 0.4411, 0.7147], ["Nb", 0.1108, 0.3293, 0.8933], ["O", 0.481, 0.5168, 0.6283], ["Nb", 0.0303, 0.3376, 0.8273], ["O", 0.8458, 0.6863, 0.8057], ["O", 0.6356, 0.7888, 0.6307], ["O", 0.666, 0.4135, 0.7787], ["N", 0.2829, 0.0215, 0.6834], ["O", 0.3288, 0.1601, 0.6261], ["Si", 0.971, 0.155, 0.6404], ["O", 0.8507, 0.2438, 0.7535], ["O", 0.96, 0.1358, 0.674], ["O", 0.4524, 0.5247, 0.7279], ["Nb", 0.8355, 0.8193, 0.6589], ["O", 0.0086, 0.5077, 0.9642], ["N", 0.3159, 0.4705, 0.9041], ["Si", 0.8993, 0.8541, 0.806], ["O", 0.014, 0.6701, 0.8662], ["O", 0.6998, 0.6679, 0.9064], ["Nb", 0.8511, 0.0102, 0.8653], ["O", 0.413, 0.2713, 0.716], ["O", 0.6895, 0.0144, 0.7866], ["Nb", 0.269, 0.3338, 0.7237], ["O", 0.8412, 0.165, 0.6275], ["N", 0.1564, 0.4821, 0.8638], ["O", 0.6419, 0.1163, 0.9198], ["N", 0.1706, 0.7304, 0.8188], ["N", 0.8792, 0.3651, 0.8242], ["O", 0.468, 0.7674, 0.9117], ["N", 0.7314, 0.8892, 0.6865], ["Nb", 0.6941, 0.5525, 0.9308], ["O", 0.1694, 0.4857, 0.8046], ["O", 0.2143, 0.348, 0.9622], ["O", 0.2902, 0.779, 0.8725]]}, "definitions": "The barrier for holes is the channel's valence edge less the insulator's, and that for electrons is the insulator's conduction edge less the channel's. By our own rule, the glass's valence edge passes over one filled level for every 20 anions, which in oxides usually puts it 0.2 to 0.7 eV under the highest, and with nitrogen can put it further. Its conduction edge passes over up to as many empty levels that are spread over fewer than ten atoms.", "run_times": ["r²SCAN and HSE06 on the channel's crystal (4 atoms): 11 s on 16 vCPUs (Intel Xeon).", "melt, quench and vibrations of the glass with PET-MAD, 6 runs (107 atoms): 812 to 2,310 s each on 4 vCPUs (AMD EPYC, Intel Xeon).", "r²SCAN relaxation of the glass in the DFT code, 6 runs (107 atoms): 231 to 570 s each on 16 vCPUs (AMD EPYC, Intel Xeon).", "levels of the glass in the DFT code, once with HSE06 and twice with dielectric-dependent PBE0, 6 runs (107 atoms): 359 to 944 s each on 16 vCPUs (AMD EPYC, Intel Xeon).", "melt and quench of the insulator on the channel with PET-MAD, 10 runs (289 atoms): 555 to 2,943 s each on 16 vCPUs (AMD EPYC, Intel Xeon).", "r²SCAN relaxation of the stack in the DFT code, 10 runs (379 atoms): 423 to 1,309 s each on 16 vCPUs (AMD EPYC, Intel Xeon)."]}